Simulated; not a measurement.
{"formula": "FeTiWO6", "space_group": "P4_2nm", "property": "a calculation that gave no result", "of": {"calculation": "the dielectric response"}, "method": {"name": "the dielectric response, for the crystal as relaxed in r²SCAN+U (U = 2.5 eV on Fe, 1.4 eV on Ti and 3 eV on W)", "program": "dft"}, "notes": ["Perturbation theory here doesn't take r²SCAN+U with spin. So this calculation moves atoms for the vibrations and the Born charges, and takes the electronic permittivity from HSE06, or failing that from PBEsol. It also repeats the whole in PBEsol, for comparison.", "The remaining notes are on the crystal's structure and ground state.", "In our tests on oxides, the gap in r²SCAN with a U missed measured ones by 0.5 eV on average, and was about as often too wide as too narrow.", "r²SCAN+U can choose the wrong magnetic order, or give one to a crystal that really has none."], "structure": {"cell": {"a": 4.691, "c": 8.964}, "sites": [["Fe", "2a", 0, 0, 0], ["Ti", "2a", 0, 0, 0.3294], ["W", "2a", 0, 0, 0.6687], ["O", "4c", 0.1867, 0.1867, 0.5022], ["O", "4c", 0.2066, 0.2066, 0.8152], ["O", "4c", 0.2109, 0.2109, 0.1779]], "relaxed_in": "r²SCAN+U (U = 2.5 eV on Fe, 1.4 eV on Ti and 3 eV on W)", "starting_structure": "a calculated one from the Alexandria database"}, "ground_state": {"method": "r²SCAN+U", "program": "dft", "energy_above_hull_meV_per_atom": 33, "magnetic_order": "antiferromagnetic"}, "notes_on_the_results": {"notes": ["It was stopped before it finished."]}, "run_times": {"this_calculation": ["r²SCAN+U finite-difference Γ-point phonons with their ground state, unfinished (36 atoms, 60 k-points, spin-polarised): 5.0 h on 16 vCPUs (Intel Xeon)."]}}